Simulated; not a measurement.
{"material": "amorphous Zr₀.₈La₀.₂O₁.₉ on GaN", "family": "amorphous insulators on GaN and silicon carbide", "design": {"channel": "GaN", "host": "Zr", "guest": "La", "share": 0.2, "nitrogen": 0}, "what": "one cell of amorphous Zr₀.₈La₀.₂O₁.₉", "formula": "La6Zr24O57", "method": "Quenched from the melt with the learned potential PET-MAD, which also gave the vibrations, and relaxed with its cell in r²SCAN (our DFT code). The gap with vibrations is from one snapshot, so its difference from the gap at rest is noisy. A gap is at Γ. It passes over one filled level for every 20 anions, and up to as many empty ones that are spread over fewer than ten atoms. The optical permittivity is from r²SCAN in VASP.", "check_against_measurements": {"summary": "Barriers for holes were compared with 18 photoemission values from three groups, mostly of simple oxides on GaN. A change of insulator within one group's values was 0.63 eV off, against 1.03 eV for predicting no change, but among the metal oxides alone it was hardly better than predicting no change. Barriers for electrons failed the same check (1.6 eV off, no better than no change), and oxynitrides, the interface's own dipole and the other properties are unchecked.", "properties": {"barrier for holes": {"bar": "missed, with an error in a change of 0.63 eV, where 0.5 was allowed and predicting no change gives 1.03", "least_change_taken_as_resolved": "0.65 eV"}}, "failed": {"barrier for electrons": "an error in a change of 1.63 eV, against a bar of 0.50 and 1.60 for predicting no change"}}, "known_limit": "Against 12 measured cases on GaN and SiC, ten of this method's conduction edges were within about 0.8 eV, as often high as low. MgO's was about 3 eV too low, and that of an oxide of Al and Ti 1.5 eV too high. So a change in the barrier for electrons between insulators was no better than predicting none.", "caveats": ["By our own rule, a cell is partly crystallised if its cations' strongest Bragg peak is over half a perfect crystal's. Glassy ones have 0.15 to 0.4 of it, and some lie between.", "The hybrid's gaps of these glasses can miss those of real films by about 2 eV either way. Silica's is 9.9 eV against a measured 8.9 (Afanas'ev and Stesmans, 2000), and MgO's barriers on GaN are 2.3 eV for holes and 0.1 for electrons, against a measured 1.2 and 2.8 (Supardan and colleagues, 2019)."], "quench_ps": 13.8, "partly_crystallised": false, "density_g_cm3": 5.658, "optical_permittivity_zz": 4.581, "gap_ev": {"r2scan": 4.215, "hse06": 5.304, "dielectric_dependent_pbe0": 5.771, "dielectric_dependent_pbe0_with_vibrations": 5.474}, "cations": {"La": {"anions_around": 8.333, "median_bond_angstrom": 2.522}, "Zr": {"anions_around": 6.625, "median_bond_angstrom": 2.134}}, "largest_force_left_ev_angstrom": 0.038, "structure_from_learned_potential": {"lattice_angstrom": [[10.516, 0.0, 0.0], [0.0, 10.516, 0.0], [0.0, 0.0, 10.516]], "sites_fractional": [["O", 0.9745, 0.0868, 0.3252], ["O", 0.4423, 0.1242, 0.9039], ["Zr", 0.8181, 0.5405, 0.3893], ["O", 0.0299, 0.7367, 0.7846], ["Zr", 0.593, 0.1314, 0.4735], ["O", 0.33, 0.333, 0.7482], ["Zr", 0.3893, 0.9718, 0.1774], ["O", 0.2852, 0.3123, 0.1216], ["O", 0.8459, 0.5353, 0.5948], ["Zr", 0.2061, 0.2572, 0.626], ["O", 0.7406, 0.108, 0.8579], ["O", 0.0281, 0.8517, 0.2977], ["Zr", 0.8801, 0.3478, 0.635], ["O", 0.7316, 0.9914, 0.516], ["La", 0.5523, 0.3459, 0.1749], ["O", 0.9577, 0.9821, 0.8585], ["O", 0.2919, 0.8286, 0.2784], ["O", 0.0304, 0.8228, 0.052], ["O", 0.2207, 0.4882, 0.9313], ["O", 0.1752, 0.587, 0.1747], ["O", 0.5065, 0.0912, 0.6379], ["O", 0.9748, 0.9529, 0.5944], ["O", 0.2213, 0.1033, 0.7523], ["O", 0.7388, 0.8516, 0.0289], ["O", 0.4771, 0.1348, 0.186], ["La", 0.6801, 0.0539, 0.0939], ["Zr", 0.3025, 0.2467, 0.9268], ["Zr", 0.6359, 0.8068, 0.3764], ["Zr", 0.8949, 0.9315, 0.4164], ["O", 0.6128, 0.5417, 0.07], ["O", 0.7264, 0.2198, 0.6099], ["O", 0.5056, 0.3052, 0.4366], ["La", 0.4293, 0.934, 0.791], ["O", 0.0869, 0.3397, 0.2686], ["O", 0.4893, 0.9069, 0.0295], ["O", 0.8289, 0.6349, 0.1975], ["Zr", 0.906, 0.2171, 0.9189], ["Zr", 0.111, 0.9456, 0.7451], ["Zr", 0.8764, 0.8008, 0.9077], ["O", 0.2198, 0.0475, 0.1286], ["Zr", 0.3575, 0.8416, 0.4691], ["La", 0.6826, 0.6665, 0.6726], ["O", 0.5314, 0.7434, 0.2242], ["O", 0.7643, 0.8564, 0.7561], ["O", 0.2383, 0.171, 0.4544], ["O", 0.489, 0.9666, 0.372], ["O", 0.9542, 0.182, 0.7201], ["O", 0.7515, 0.9191, 0.2772], ["La", 0.5882, 0.265, 0.7951], ["O", 0.3359, 0.6514, 0.4471], ["O", 0.829, 0.3787, 0.8293], ["Zr", 0.8818, 0.2595, 0.266], ["O", 0.5166, 0.4933, 0.6783], ["O", 0.9951, 0.5807, 0.0131], ["Zr", 0.5882, 0.7247, 0.0184], ["O", 0.9306, 0.349, 0.0818], ["O", 0.8838, 0.352, 0.4368], ["O", 0.7621, 0.4192, 0.2407], ["O", 0.2399, 0.8725, 0.6068], ["O", 0.0064, 0.596, 0.3799], ["O", 0.2318, 0.8638, 0.8771], ["O", 0.708, 0.2901, 0.0206], ["O", 0.9066, 0.1066, 0.0905], ["Zr", 0.4591, 0.4866, 0.4884], ["O", 0.3762, 0.6564, 0.0264], ["Zr", 0.1616, 0.6818, 0.9156], ["O", 0.0703, 0.391, 0.6428], ["Zr", 0.0454, 0.9929, 0.1597], ["O", 0.1033, 0.2563, 0.9428], ["Zr", 0.4012, 0.5354, 0.8433], ["O", 0.7609, 0.6399, 0.9029], ["O", 0.3968, 0.4714, 0.2876], ["O", 0.7115, 0.1765, 0.3], ["O", 0.2629, 0.6323, 0.7503], ["Zr", 0.8164, 0.0345, 0.6934], ["Zr", 0.7963, 0.4901, 0.035], ["Zr", 0.2602, 0.3077, 0.3267], ["Zr", 0.1148, 0.4117, 0.0765], ["O", 0.5182, 0.7068, 0.8362], ["La", 0.1211, 0.5964, 0.5743], ["O", 0.457, 0.3782, 0.9447], ["O", 0.2673, 0.414, 0.4973], ["O", 0.8043, 0.749, 0.4549], ["O", 0.6211, 0.5832, 0.4324], ["Zr", 0.3541, 0.6463, 0.2194], ["O", 0.5261, 0.8008, 0.5522], ["Zr", 0.0083, 0.6837, 0.2031]]}, "structure_after_r2scan": {"lattice_angstrom": [[10.544, -0.076, -0.202], [-0.076, 10.777, -0.012], [-0.202, -0.012, 10.168]], "sites_fractional": [["O", 0.9748, 0.091, 0.3173], ["O", 0.4474, 0.1084, 0.9156], ["Zr", 0.8107, 0.5488, 0.3843], ["O", 0.0428, 0.7386, 0.7812], ["Zr", 0.5891, 0.1371, 0.4671], ["O", 0.323, 0.3084, 0.7564], ["Zr", 0.3847, 0.9793, 0.1706], ["O", 0.2787, 0.3049, 0.1325], ["O", 0.8545, 0.5435, 0.5947], ["Zr", 0.1795, 0.2497, 0.6444], ["O", 0.7447, 0.1079, 0.8493], ["O", 0.0257, 0.8572, 0.2884], ["Zr", 0.8713, 0.3572, 0.6318], ["O", 0.7354, 0.9966, 0.504], ["La", 0.5492, 0.3487, 0.1774], ["O", 0.9653, 0.9827, 0.8571], ["O", 0.2998, 0.8299, 0.2721], ["O", 0.034, 0.8196, 0.0451], ["O", 0.23, 0.4891, 0.9418], ["O", 0.1763, 0.5999, 0.1709], ["O", 0.5152, 0.0817, 0.6366], ["O", 0.9826, 0.9597, 0.5908], ["O", 0.2104, 0.0971, 0.7726], ["O", 0.7465, 0.8605, 0.0116], ["O", 0.4751, 0.1369, 0.1893], ["La", 0.6754, 0.06, 0.0819], ["Zr", 0.2994, 0.2244, 0.9409], ["Zr", 0.6396, 0.8286, 0.3757], ["Zr", 0.9025, 0.9411, 0.4071], ["O", 0.6007, 0.5337, 0.028], ["O", 0.7185, 0.2287, 0.5998], ["O", 0.4816, 0.2971, 0.4398], ["La", 0.4397, 0.9225, 0.7943], ["O", 0.0833, 0.3468, 0.2724], ["O", 0.5015, 0.8988, 0.05], ["O", 0.8183, 0.6444, 0.1766], ["Zr", 0.9042, 0.2227, 0.9151], ["Zr", 0.1195, 0.9341, 0.7498], ["Zr", 0.8827, 0.8003, 0.8961], ["O", 0.2131, 0.0517, 0.1103], ["Zr", 0.3631, 0.8387, 0.4704], ["La", 0.6796, 0.6605, 0.6716], ["O", 0.5477, 0.7202, 0.2376], ["O", 0.7751, 0.8552, 0.7368], ["O", 0.2166, 0.1735, 0.4685], ["O", 0.4855, 0.9681, 0.3686], ["O", 0.9528, 0.1913, 0.7112], ["O", 0.7516, 0.9281, 0.2641], ["La", 0.5759, 0.2581, 0.7914], ["O", 0.3408, 0.6514, 0.4518], ["O", 0.8186, 0.3827, 0.828], ["Zr", 0.8812, 0.2665, 0.2609], ["O", 0.5131, 0.4859, 0.6982], ["O", 0.9965, 0.5736, 0.0112], ["Zr", 0.6075, 0.7271, 0.0309], ["O", 0.9282, 0.3514, 0.0749], ["O", 0.88, 0.363, 0.4312], ["O", 0.7618, 0.4284, 0.226], ["O", 0.256, 0.8782, 0.6146], ["O", 0.9997, 0.6042, 0.3762], ["O", 0.2448, 0.8589, 0.8904], ["O", 0.7006, 0.2828, 0.0177], ["O", 0.9042, 0.1136, 0.0835], ["Zr", 0.4507, 0.4791, 0.5006], ["O", 0.3797, 0.6605, 0.0315], ["Zr", 0.177, 0.6794, 0.9261], ["O", 0.0616, 0.398, 0.6556], ["Zr", 0.0402, 0.9938, 0.142], ["O", 0.1009, 0.2643, 0.9373], ["Zr", 0.4144, 0.5316, 0.8741], ["O", 0.771, 0.6432, 0.8958], ["O", 0.3915, 0.4721, 0.2912], ["O", 0.7107, 0.1875, 0.2989], ["O", 0.2754, 0.6282, 0.7623], ["Zr", 0.8211, 0.0343, 0.6878], ["Zr", 0.7937, 0.4874, 0.0201], ["Zr", 0.2561, 0.3054, 0.3408], ["Zr", 0.1158, 0.4128, 0.0766], ["O", 0.529, 0.7173, 0.8451], ["La", 0.1177, 0.5903, 0.5852], ["O", 0.4478, 0.3582, 0.9564], ["O", 0.259, 0.414, 0.5091], ["O", 0.7965, 0.7505, 0.4474], ["O", 0.6225, 0.5489, 0.4513], ["Zr", 0.3567, 0.6463, 0.2292], ["O", 0.534, 0.8022, 0.5527], ["Zr", 0.0036, 0.6846, 0.1966]]}, "run_times": ["r²SCAN and HSE06 on the channel's crystal in our DFT code (4 atoms): 11 s on 16 vCPUs (Intel Xeon).", "melt, quench and vibrations of the glass with PET-MAD, 6 runs (87 atoms): 1,608 to 2,473 s each on 4 vCPUs (AMD EPYC).", "r²SCAN relaxation of the glass in our DFT code, 6 runs (87 atoms): 138 to 310 s each on 16 vCPUs (AMD EPYC, Intel Xeon).", "levels of the glass in our DFT code, once with HSE06 and twice with dielectric-dependent PBE0, 6 runs (87 atoms): 218 to 367 s each on 16 vCPUs (AMD EPYC, Intel Xeon).", "melt and quench of the insulator on the channel with PET-MAD, 10 runs (293 atoms): 1,177 to 1,541 s each on 16 vCPUs (AMD EPYC).", "r²SCAN relaxation of the stack in our DFT code, 10 runs (383 atoms): 497 to 1,915 s each on 16 vCPUs (Intel Xeon)."]}